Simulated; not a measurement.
{"material": "amorphous As₂₀Ga₁₅Ge₉Te₅₆", "nominal_atomic_percent": {"As": 20.0, "Ga": 15.0, "Ge": 9.0, "Te": 56.0}, "how_its_cells_were_made": "A learned potential (a NEP) cooled 6 melts of about 100 atoms (starting temperature 1200 K) at 0.7 K/ps, under 0.3 GPa, and another, PET-MAD, annealed them. VASP, in r²SCAN+rVV10 without spin, then relaxed each glass's atoms and volume at 0 K. The melts were cooled under a load, which was chosen to bring six trial glasses near their measured densities. So fast a quench leaves more disorder than a real glass has, and the composition may really crystallise or unmix.", "cell": "Number 4 of 6. One cell's values scatter about the glass's.", "atoms_in_the_cell": {"As": 21, "Ga": 15, "Ge": 9, "Te": 57}, "structure": {"method": "A learned potential's quench, last relaxed in r²SCAN+rVV10 by our DFT code.", "cubic_cell_side_angstrom": 14.882, "positions_angstrom": {"As": [[11.72, 1.11, 4.33], [1.01, 5.17, 9.23], [3.26, 3.03, 11.67], [3.53, 4.84, 13.31], [6.79, 1.09, 8.94], [6.63, 3.22, 14.01], [12.34, 1.23, 11.16], [5.25, 13.3, 0.45], [0.81, 7.24, 3.45], [9.86, 2.23, 5.49], [3.29, 6.1, 9.0], [14.53, 11.82, 7.41], [5.91, 5.2, 12.73], [3.17, 12.13, 1.13], [3.82, 13.12, 8.61], [13.97, 14.25, 13.91], [10.65, 3.93, 13.6], [4.89, 1.71, 12.99], [1.25, 3.96, 7.1], [13.55, 9.69, 11.92], [5.73, 14.44, 2.56]], "Ga": [[12.05, 7.36, 14.01], [4.11, 3.79, 9.43], [9.11, 9.63, 9.73], [5.78, 5.35, 2.13], [1.97, 8.55, 14.11], [11.96, 12.08, 4.62], [14.21, 2.37, 1.7], [9.34, 13.57, 10.32], [2.9, 8.56, 6.45], [13.24, 2.88, 5.07], [8.76, 12.99, 2.53], [7.01, 11.37, 11.45], [8.57, 6.78, 0.52], [12.55, 5.04, 7.66], [7.74, 8.02, 4.03]], "Ge": [[13.51, 8.17, 2.65], [9.31, 6.74, 7.46], [0.43, 1.34, 13.35], [8.01, 1.09, 4.42], [5.99, 0.34, 11.26], [3.95, 10.67, 8.91], [9.68, 4.38, 4.3], [10.48, 8.73, 6.5], [4.45, 1.56, 3.2]], "Te": [[14.14, 10.17, 1.11], [4.11, 9.92, 0.01], [3.8, 13.8, 11.12], [0.12, 1.41, 10.83], [0.54, 3.35, 3.76], [7.79, 11.93, 8.97], [2.97, 2.1, 7.77], [10.42, 13.2, 6.47], [9.09, 9.92, 12.34], [5.98, 6.88, 14.76], [14.34, 13.12, 5.11], [8.69, 2.62, 12.43], [12.39, 6.18, 1.42], [11.46, 9.74, 8.65], [13.85, 7.12, 12.19], [8.5, 10.04, 5.51], [12.26, 3.87, 11.55], [2.83, 7.04, 12.1], [1.61, 9.65, 4.28], [2.52, 0.39, 14.72], [1.67, 9.42, 8.64], [11.59, 2.11, 1.92], [1.69, 6.69, 1.09], [11.25, 12.53, 2.17], [5.87, 2.27, 5.28], [4.94, 9.85, 11.2], [10.46, 5.16, 9.14], [11.69, 0.62, 13.67], [6.7, 3.68, 9.15], [2.33, 0.35, 4.19], [3.54, 6.01, 6.37], [13.74, 2.66, 7.66], [1.18, 13.46, 8.77], [12.66, 9.35, 5.01], [0.16, 14.65, 1.44], [7.46, 7.75, 8.97], [3.8, 12.98, 5.19], [5.26, 7.53, 3.46], [12.79, 13.66, 8.35], [8.01, 0.66, 1.75], [11.99, 10.08, 14.21], [0.95, 10.57, 12.74], [12.05, 5.36, 4.98], [8.38, 4.43, 1.89], [7.83, 5.74, 5.56], [9.32, 8.69, 2.05], [9.38, 1.03, 9.21], [7.93, 13.4, 5.05], [3.92, 3.57, 1.64], [5.1, 9.97, 6.66], [14.83, 3.63, 14.41], [11.79, 12.78, 10.81], [7.76, 13.69, 12.57], [4.19, 10.93, 3.26], [9.72, 6.46, 13.05], [7.05, 11.39, 1.3], [14.44, 6.83, 7.77]]}}, "density": {"method": "The volume that VASP's r²SCAN+rVV10 gave after the learned potential's quench.", "known_error": "It was about 4% under the measured density in 32 chalcogenide glasses and films.", "g_per_cm3": 5.31}, "thermal_conductivity": {"method": "Calculated by the harmonic theory of Allen and Feldman, in r²SCAN+rVV10 without spin, by our plane-wave PAW DFT code. That relaxed the cell's atoms again at its volume, to 0.003 eV/Å, and found its force constants by perturbation theory, at 420 eV and Γ. They were interpolated to 4×4×4 wavevectors. The long-ranged forces of the Born charges are left out in this cell, where the filled and empty levels at that k-point, which may be a defect's, lie within 0.5 eV, and the levels there are smeared by 0.05 eV. A mode's diffusivity sums its couplings to the others by the heat flux, and we gave that sum's delta function a Gaussian's standard deviation of 0.32 meV, which is four spacings of the lower half of the modes. The modes have Bose–Einstein statistics, and the structure is frozen at every temperature. Anharmonicity, the long free paths of sound waves, any electrons' heat and a film's interfaces are left out.", "known_error": "It usually reads low, and it failed its check on changes. For about 35 chalcogenide glasses and films at room temperature, it gave a median of about 0.75 of the measured value, and 0.6 to 1.15 for eight in ten. Most bulk selenides read about 0.7, as did Ge₂Sb₂Te₅, the best-measured film, while one laboratory's films and two Te-rich glasses mostly read high. It followed the changes among bulk Ge–Ga–Se glasses, but among like tellurides it did worse than assuming none. Other temperatures are unchecked, and many such glasses soften or crystallise below 600 K.", "at_300_k_w_per_m_k": 0.133, "along_x_y_and_z_at_300_k_w_per_m_k": [0.143, 0.136, 0.119], "by_temperature_w_per_m_k": {"100 K": 0.124, "150 K": 0.129, "200 K": 0.131, "250 K": 0.132, "300 K": 0.133, "400 K": 0.133, "500 K": 0.134, "600 K": 0.134}}, "run_times": ["r²SCAN+rVV10 relaxation, perturbation theory and Allen–Feldman sums in our DFT code (102 atoms): 4,161 s on 16 vCPUs (AMD EPYC)."]}